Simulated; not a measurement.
{"formula": "LaPtZn", "space_group": "P-62m", "property": "optical response and colour of a metal", "method": {"name": "r²SCAN", "program": "dft", "known_error": "In our tests on 21 metals, its reflectance near 633 nm missed the measured one by 4 percentage points in the median, but by 19 to 28 in copper, TiN and AuAl₂, and in an earlier test by 38 in VN."}, "notes": ["The spectrum is that of independent particles, without local fields or spin–orbit coupling. The free electrons' damping isn't calculated, but taken as 0.1 eV. The transitions between bands are smeared by 0.1 eV, and their lifetimes, which would smooth peaks and dips, are left out.", "A reflectance is a flat surface's at normal incidence, and the colour is that of its mirror reflection in daylight. They and ε are means over polarisations. The film is free-standing and has that mean ε, and the sunlight is AM1.5G. The sphere is far smaller than the wavelength, and a value for a range is a mean over photon energy. The dip is the lowest clear local minimum from 390 to 750 nm, and its place is only rough.", "r²SCAN misplaces the f levels of La, so the transitions from or to them are unreliable.", "The lowest plasmon is taken as the first energy at which ε₁ rises through zero with an ε₂ under 2, or under 5 if that zero is sharp. The strongest peak of energy loss can lie far higher. Over 8 eV ε₁ often grazes zero, so the plasmon can be many eV wide, and another zero could have counted. Its energy hasn't been tested against measurement."], "caution": "The crystal's structure or ground state is in some doubt; see the notes after the results.", "structure": {"cell": {"a": 7.457, "c": 4.066}, "sites": [["La", "3f", 0.4124, 0, 0], ["Pt", "1a", 0, 0, 0], ["Pt", "2d", "1/3", "2/3", 0.5], ["Zn", "3g", 0.7692, 0, 0.5]], "relaxed_in": "r²SCAN", "starting_structure": "a calculated one from the Open Quantum Materials Database"}, "values": {"unscreened_plasma_energy_of_free_electrons_eV": 3.7, "least_unscreened_plasma_energy_over_polarisations_eV": 3.24, "polarisation_of_plasmon_and_onset": "along c", "lowest_plasmon_eV": 12.0, "interband_onset_eV": null, "reflectance_percent": {"450 nm": 37, "550 nm": 58, "633 nm": 58, "650 nm": 57}, "permittivity_at_633_nm": {"ε1": -4.6, "ε2": 19}, "dip_in_reflectance": {"wavelength_nm": 420, "reflectance_percent": 33}, "interband_ε2": {"0.5 eV": 88, "0.75 eV": 51, "1 eV": 36, "1.25 eV": 24, "1.5 eV": 21, "2 eV": 18, "3 eV": 8.1, "5 eV": 8.2}, "plasmonic_quality_−ε1/ε2_at_633_nm": 0.25, "colour_CIELAB": {"L*": 80, "a*": -6, "b*": 18, "C*": 19}, "sunlight_absorbed_by_an_opaque_piece_percent": 40, "daylight_through_a_10_nm_film_percent": 30, "width_of_hyperbolic_range_eV": 0.0, "absorption_of_a_small_sphere_in_water_um2_per_um3": {"400 to 700 nm": 22, "700 to 1350 nm": 5.9}, "mean_interband_ε2_from_800_to_2500_nm": 40}, "ground_state": {"method": "r²SCAN", "program": "dft", "energy_above_hull_meV_per_atom": 9, "magnetic_order": "none"}, "notes_on_the_results": {"notes": ["The free electrons' plasma energy is 3.70 eV (3.2 across c and 4.5 along c). The plasmon is given for light polarised along c, where the crystal conducts best. That polarisation's ε₁ first rises through zero at 2.64 eV, but with an ε₂ of 6.9 that is too damped to count as a plasmon. The lowest zero that is sharp, or has little loss, is the plasmon at 12.00 eV.", "Up to 8 eV, the mean ε₂ of the transitions between bands has a local peak of 12 at 3.6 eV. For light polarised along c, the ε₂ of the transitions between bands is already over 1 at 0.3 eV, the lowest energy that is looked at, so no onset is given. A clear window, in which it stays under 1 just above the plasmon, is looked for only where the plasmon lies under 5 eV.", "Between 0.5 and 5 eV, a small sphere of it in water absorbs with its most prominent peak at 2.68 eV, where its cross-section for each volume is 38 μm² per μm³ and ε is −2.8 + 6.8i for the polarisation that absorbs most. By 5 eV that cross-section has risen further, to 60. The sphere's plasmon needs ε₁ near −3.5 and a small ε₂.", "From 2.65 eV to 2.82 eV, ε₁ is negative for one polarisation and positive for another. But to count as hyperbolic it has to be larger in size than ε₂ in both, and no such range is 0.05 eV wide. Within that stretch it comes nearest at 2.72 eV, where ε is −2.1 + 6.5i across c and 2.2 + 6.9i along c.", "The remaining notes are on the crystal's structure and ground state.", "The crystal lies 9 meV per atom above another structure of this formula, one built by analogy with a form of CePtZn, in space group Pnma."]}, "run_times": {"this_property": ["r²SCAN single point with independent-particle optics (9 atoms, 396 k-points, 171 bands, k·p interpolation between the k-points): 2.0 min on 4 vCPUs (AMD EPYC)."]}}